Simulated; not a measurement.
{"formula": "C18H11BrN3O4Re", "space_group": "P-1", "property": "relaxed structure and formation energy", "method": {"name": "r²SCAN+rVV10", "program": "dft", "known_error": "On molecular and organic crystals with hydrogen in our tests, none with a Hubbard U, it put 14 formation energies 0.1 eV per atom below their measured enthalpies, and made volumes 5% too small, on average. Its competing phases and elements may have used any of our builds. Put on one zero, their energies agreed within 0.13 meV per atom in nine of ten, but about one magnetic run in fifty ended in another state."}, "notes": ["The values with spin–orbit coupling rest on a further run, with no atom moved. All the others leave it out.", "The hull is built from a list of measured and predicted phases of these elements, in the same method. Most of those were relaxed by a learned potential and then loosely by DFT, which in a few left the potential's cell as it was.", "In our tests the cohesive energies of 22 transition metals missed by 0.4 eV per atom on average, and a compound carries its elements' errors in proportion.", "The formation energy leaves out zero-point energy, which matters with so much hydrogen.", "The cohesive energy is relative to free atoms, and not to free molecules.", "An organic compound can lie far above the hull and still keep, since its bonds change only over high barriers.", "The groups are judged by their atoms' distances, and leave out bonds to metals.", "A label such as C1 counts that element's sites, in the structure's order.", "The formation energy is relative to hcp Re, graphite, O₂ molecules, N₂ molecules, H₂ molecules and solid Br₂.", "Our list of phases has no other structure of this formula, so none was compared.", "In a crystal of molecules, the gap in r²SCAN+rVV10 was typically 35 to 45% narrower than by G₀W₀ in our tests."], "structure": {"cell": {"a": 7.517, "b": 8.886, "c": 13.301, "alpha": 99.8, "beta": 92.97, "gamma": 101.59}, "sites": [["Re", "2i", 0.1365, 0.3689, 0.245], ["C", "2i", 0.0076, 0.1761, 0.2721], ["C", "2i", 0.0213, 0.2401, 0.8674], ["C", "2i", 0.0524, 0.815, 0.9682], ["C", "2i", 0.0611, 0.5349, 0.7208], ["C", "2i", 0.0793, 0.8551, 0.0739], ["C", "2i", 0.1461, 0.3715, 0.9173], ["C", "2i", 0.1673, 0.406, 0.0238], ["C", "2i", 0.202, 0.7979, 0.4792], ["C", "2i", 0.223, 0.424, 0.3878], ["C", "2i", 0.2914, 0.5463, 0.0814], ["C", "2i", 0.3475, 0.8249, 0.5536], ["C", "2i", 0.3831, 0.7449, 0.351], ["C", "2i", 0.3953, 0.7046, 0.239], ["C", "2i", 0.3983, 0.6501, 0.031], ["C", "2i", 0.4621, 0.2259, 0.5807], ["C", "2i", 0.4894, 0.2148, 0.9126], ["C", "2i", 0.4916, 0.1884, 0.8065], ["C", "2i", 0.5184, 0.814, 0.523], ["O", "2i", 0.0702, 0.9441, 0.7134], ["O", "2i", 0.1802, 0.4754, 0.6977], ["O", "2i", 0.2678, 0.4529, 0.4742], ["O", "2i", 0.3842, 0.1092, 0.9563], ["N", "2i", 0.0684, 0.3127, 0.0805], ["N", "2i", 0.2176, 0.7582, 0.3794], ["N", "2i", 0.2902, 0.5703, 0.1849], ["H", "2i", 0.0016, 0.2139, 0.7844], ["H", "2i", 0.0666, 0.8078, 0.5004], ["H", "2i", 0.1296, 0.8859, 0.9201], ["H", "2i", 0.1792, 0.9592, 0.1094], ["H", "2i", 0.2269, 0.4464, 0.873], ["H", "2i", 0.3271, 0.853, 0.6339], ["H", "2i", 0.332, 0.239, 0.6084], ["H", "2i", 0.3969, 0.1442, 0.0316], ["H", "2i", 0.3954, 0.6292, 0.9484], ["H", "2i", 0.3659, 0.1644, 0.4206], ["H", "2i", 0.4099, 0.0829, 0.7601], ["Br", "2i", 0.4223, 0.2387, 0.1999]], "relaxed_in": "r²SCAN+rVV10", "before_relaxation": {"source": "a measured one from the Crystallography Open Database", "space_group": "P-1", "cell": {"a": 7.831, "b": 8.858, "c": 13.39, "alpha": 99, "beta": 92.27, "gamma": 102.59}, "sites": [["Re", "2i", 0.1336, 0.3635, 0.243], ["C", "2i", 0.0036, 0.1687, 0.2712], ["C", "2i", 0.022, 0.2453, 0.8689], ["C", "2i", 0.0516, 0.8136, 0.9679], ["C", "2i", 0.0591, 0.544, 0.7229], ["C", "2i", 0.0795, 0.8508, 0.0728], ["C", "2i", 0.1471, 0.3752, 0.9181], ["C", "2i", 0.1677, 0.4064, 0.0239], ["C", "2i", 0.2038, 0.8018, 0.4746], ["C", "2i", 0.2086, 0.4137, 0.3859], ["C", "2i", 0.2913, 0.5455, 0.0808], ["C", "2i", 0.3387, 0.8215, 0.5483], ["C", "2i", 0.3749, 0.7402, 0.3486], ["C", "2i", 0.3907, 0.702, 0.2373], ["C", "2i", 0.3996, 0.6496, 0.031], ["C", "2i", 0.4807, 0.241, 0.5834], ["C", "2i", 0.4901, 0.216, 0.9132], ["C", "2i", 0.4956, 0.1897, 0.8079], ["C", "2i", 0.4983, 0.7987, 0.5193], ["O", "2i", 0.0748, 0.9501, 0.7125], ["O", "2i", 0.1736, 0.4887, 0.6996], ["O", "2i", 0.244, 0.4373, 0.4714], ["O", "2i", 0.3815, 0.1096, 0.9558], ["N", "2i", 0.0688, 0.3112, 0.0807], ["N", "2i", 0.2187, 0.7618, 0.3753], ["N", "2i", 0.286, 0.5678, 0.1837], ["H", "2i", 0.0067, 0.2233, 0.7985], ["H", "2i", 0.0959, 0.8173, 0.4952], ["H", "2i", 0.1197, 0.8786, 0.9293], ["H", "2i", 0.1645, 0.9383, 0.1034], ["H", "2i", 0.2168, 0.4411, 0.8806], ["H", "2i", 0.3216, 0.8498, 0.6164], ["H", "2i", 0.3733, 0.2544, 0.6058], ["H", "2i", 0.3878, 0.139, 0.0173], ["H", "2i", 0.399, 0.6301, 0.9606], ["H", "2i", 0.4091, 0.1904, 0.4326], ["H", "2i", 0.4241, 0.1009, 0.7686], ["Br", "2i", 0.4066, 0.2388, 0.1992]]}}, "values": {"formation_energy_eV_per_atom": -0.22, "energy_above_hull_meV_per_atom": 231, "cohesive_energy_eV_per_atom": 5.48, "band_gap_eV": 2.12, "gap_is_direct": false, "least_direct_gap_eV": 2.21, "density_g_per_cm3": 2.33, "volume_Å3_per_atom": 11.24, "magnetic_order": "none", "formation_energy_with_spin_orbit_eV_per_atom": -0.216, "band_gap_with_spin_orbit_eV": 2.04, "least_direct_gap_with_spin_orbit_eV": 2.09, "covalent_groups_of_non_metals_per_formula_unit": {"CO": 3, "C15H11N3O": 1}, "dimensions_of_bonding": 0, "is_polar": false, "nearest_neighbours_Å": {"O–H": 0.99, "C–H": 1.08, "C–O": 1.15, "C–N": 1.33, "Re–C": 1.89, "H–Br": 2.24}, "neighbours": {"Re": "3 C (1 at 1.89, 1 at 1.90 and 1 at 1.92 Å), 2 N at 2.17 and 2.22 Å and 1 Br at 2.68 Å [ReC₃N₂Br octahedron, uneven bonds, angles 75 to 101°]", "C1, C4 and C9": "1 O at 1.15 to 1.16 Å and 1 Re at 1.89 to 1.92 Å (O–C–Re 177 to 178°)", "C2, C5, C6, C11, C14, C15, C17 and C18": "1 H at 1.08 Å and 2 C at 1.38 to 1.39 Å (C–C–C 118 to 120°)", "C3 and C8": "1 H at 1.08 to 1.09 Å, 1 N at 1.33 to 1.34 Å and 1 C at 1.38 to 1.39 Å (N–C–C 123°)", "C7, C10, C12 and C13": "1 N at 1.34 to 1.36 Å and 2 C at 1.38 to 1.48 Å", "C16": "1 O at 1.33 Å and 2 C at 1.39 Å", "O1, O2 and O3": "1 C at 1.15 to 1.16 Å", "O4": "1 H at 0.99 Å and 1 C at 1.33 Å", "N1 and N3": "2 C at 1.34 to 1.36 Å (117 to 119° apart) and 1 Re at 2.17 to 2.22 Å", "N2": "2 C at 1.33 and 1.34 Å (117° apart)", "H1, H2, H3, H4, H5, H6, H7, H9, H10 and H11": "1 C at 1.08 to 1.09 Å", "H8": "1 O at 0.99 Å, facing 1 Br at 2.24 Å (O–H···Br 176°)", "Br": "1 H at 2.24 Å (bonded to another atom) and 1 Re at 2.68 Å"}, "lowest_mixture_of_other_formulas": [{"formula": "C", "share_of_atoms": 0.444}, {"formula": "NH4CH2O2N", "space_group": "Ibam", "share_of_atoms": 0.217, "formation_energy_eV_per_atom": -0.731, "structure_is_from": "the Materials Project"}, {"formula": "NH4Br", "space_group": "P-43m", "share_of_atoms": 0.158, "formation_energy_eV_per_atom": -0.6, "structure_is_from": "the Materials Project"}, {"formula": "(NH4)2CO3·H2O", "space_group": "Pnma", "share_of_atoms": 0.112, "formation_energy_eV_per_atom": -0.855, "structure_is_from": "OQMD"}, {"formula": "ReO2", "space_group": "Pbcn", "share_of_atoms": 0.059, "formation_energy_eV_per_atom": -1.69, "structure_is_from": "the Materials Project"}, {"formula": "Re2C", "space_group": "P6_3/mmc", "share_of_atoms": 0.01, "formation_energy_eV_per_atom": -0.104, "structure_is_from": "the Materials Project"}], "energy_above_that_mixture_meV_per_atom": 231}, "measured": ["Measured at an unlisted temperature: a = 7.831 Å, b = 8.858 Å, c = 13.390 Å, α = 99.00°, β = 92.27° and γ = 102.59° (Dalton transactions, 2010; COD 7025842). The relaxed volume is 4.3% smaller. In the measured cell, the relaxed fractional coordinates put every atom but H within 0.21 Å of its measured place, and every H within 0.38 Å. A measured place of H is often rough, above all where it was found with X-rays, which hardly see H and put it too near the atom that it is bonded to."], "notes_on_the_results": {"notes": ["DFT reaches this structure both by itself and after a learned potential has taken the relaxation's first steps. No distortion of lower symmetry was looked for, except any that an order of spins or orbitals brings, so the crystal may be unstable against one.", "The strongest bonds, judged by their lengths, form separate ReC₁₈O₄N₃H₁₁Br groups, and the shortest contact between those is H–Br at 2.24 Å. Between atoms other than H it is O–O at 3.06 Å.", "No moments survive from a start with parallel spins.", "The band gap is indirect, from the zone-boundary point k = (0.5, −0.5, 0.5) to the zone-boundary point k = (0, 0.5, 0). The least direct gap lies at the zone-boundary point k = (0, 0.5, 0). Here k is in the reciprocal axes of the conventional cell."]}, "run_times": {"relaxation_and_ground_state": ["The learned potential PET-MAD, first guess at the structure, which DFT may not use (76 atoms): 60 s on 4 vCPUs (AMD EPYC).", "r²SCAN+rVV10 single point, 3 runs (76 atoms): from 13 s (8 k-points) to 22 s (12 k-points, spin-polarised) on 16 vCPUs (Intel Xeon), summing to 52 s.", "r²SCAN+rVV10 relaxation, 5 runs (76 atoms): from 12 s (12 k-points, 2 steps) to 68 s (12 k-points, 13 steps) on 16 vCPUs (Intel Xeon), summing to 4.1 min.", "r²SCAN+rVV10 single point with band energies, 2 runs (76 atoms, 12 k-points): 21 s (bands at 15 k-points) and 65 s (bands at 69 k-points) on 16 vCPUs (Intel Xeon).", "r²SCAN+rVV10+SOC single point with band energies (76 atoms, 8 k-points, bands at 11 k-points): 41 s on 16 vCPUs (Intel Xeon).", "Together these used 2.0 vCPU-hours."]}}